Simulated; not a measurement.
{"formula": "LaAuBi2", "space_group": "P4/nmm", "property": "surface energy and work function", "of": {"face": "(1 0 0)", "termination": "LaAuBi2, with LaAuBi2 at 2.34 Å beneath it as cut"}, "method": {"name": "r²SCAN+rVV10 on a slab", "program": "dft", "known_error": "In our r²SCAN tests, work functions were 0.2 eV too low on average and up to 0.7 (37 faces of 16 crystals), and five elements' mean surface energies within 21% of measurement; compounds' are untested."}, "notes": ["The surface stress is rough: in our test on one face of a metal, it went from 0.8 to 1.9 N/m with the mesh and the thickness.", "The slab is bare and stoichiometric. A learned potential (PET-OMat) chose its cut and starting positions, from which r²SCAN+rVV10 relaxed it. A reconstruction may have been missed, and no other thickness was tried.", "The values leave out spin–orbit coupling."], "caution": "The crystal's structure or ground state is in some doubt; see the notes after the results.", "structure": {"origin_choice": 2, "cell": {"a": 4.67, "c": 10.137}, "sites": [["La", "2c", 0.25, 0.25, 0.2373], ["Au", "2a", 0.75, 0.25, 0], ["Bi", "2b", 0.75, 0.25, 0.5], ["Bi", "2c", 0.25, 0.25, 0.8199]], "relaxed_in": "r²SCAN+rVV10", "starting_structure": "a calculated one from the Materials Project", "slab": {"atoms": 24, "thickness_A": 14.0, "surface_cell": {"a": 4.67, "b": 10.14, "gamma": 90.0}}}, "values": {"surface_energy_J_per_m2": 0.89, "work_function_eV": 3.68, "tensile_surface_stress_averaged_over_directions_N_per_m": 0.0, "outer_atoms_move_out_from_slab_middle_A": {"La": -0.22, "Au": -0.21, "Bi": {"least": -0.08, "greatest": 0.39}}}, "ground_state": {"method": "r²SCAN+rVV10", "program": "dft", "energy_above_hull_meV_per_atom": 54, "magnetic_order": "none"}, "notes_on_the_results": {"notes": ["The cut breaks 12.7 La–Bi (3.35 to 3.54 Å), 4.2 Au–Au (3.30 Å), 4.2 Au–Bi (2.96 Å), 4.2 Bi–Bi (3.30 Å) and 4.2 La–Au (3.35 Å) bonds per nm², for the two new faces together.", "The remaining notes are on the crystal's structure and ground state.", "Learned potentials relaxed some other structures of this formula and put them higher, and DFT didn't calculate them, so one may still be lower."]}, "run_times": {"this_property": ["The learned potential PET-OMat, first guess at the structure, which DFT may not use (8 atoms): 11 s on 4 vCPUs (Intel Xeon).", "The learned potential PET-OMat, screening and relaxations of candidate slabs, 3 runs (at most 112 atoms): from 22 s (1 face) to 3.6 min (12 faces) on 16 vCPUs, summing to 4.5 min.", "r²SCAN+rVV10 relaxation in a fixed cell (16 atoms, 64 k-points, cell with vacuum, 5 steps): 26 s on 16 vCPUs (AMD EPYC).", "r²SCAN+rVV10 single point, 3 runs: from 17 s (8 atoms, 1,008 k-points) to 66 s (8 atoms, 960 k-points) on 4 vCPUs, summing to 2.1 min.", "r²SCAN+rVV10 relaxation in a fixed cell, 2 runs (24 atoms, 32 k-points, cell with vacuum, 7 steps): 81 s to 1.9 min each on 16 vCPUs (Intel Xeon).", "r²SCAN+rVV10 single point, 3 runs: from 27 s (8 atoms, 1,008 k-points) to 52 s (24 atoms, 60 k-points, cell with vacuum) on 16 vCPUs (Intel Xeon), summing to 2.2 min.", "Together these used 2.9 vCPU-hours.", "These runs were for 3 cuts of its faces together."]}}